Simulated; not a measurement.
{"series": "Mo in place of Al at the grain boundaries of NiAl (CsCl type)", "what_changes": "the boundary", "about": "These values are gathered from the members' own records, and the series may have further members that aren't given here. A pair of members is compared in the methods that have both. The methods disagree on it if two put it in opposite orders, each by more than any stated margin, and it's otherwise too close to tell if one is within that margin. Signs are counted likewise. A percentage is null where the mean size is within the margin. Agreement between methods doesn't show that they're right.", "quantities": [{"quantity": "segregation energy, in eV: the guest's lowest form at the boundary less its lowest in the bulk, so negative where it's bound", "methods_and_checks": ["r²SCAN relaxations, from a learned potential's search, with the other methods as single points on those structures, scaled to their own lattices. They're at 0 K, with one guest in a small periodic cell. A guest is kept to its named sort of site, in the bulk too, though it may prefer another. In our tests on 6 cases in conducting compounds, twice the area moved the lowest segregation energy by 0.03 eV on average (3% of the mean size, and at most 0.05 eV), and the change in the work of separation by 0.02 eV on average (2% of the mean size, and at most 0.03 eV). Harder searches on other potentials found a form over 0.05 eV lower, in the bulk or at the boundary, in 1 of 20 random cases, and on the faces in 1 of 20. The wider cells were of NiAl, RuAl and TiN, the searches were in those, ZrN and TaN, and neither had a silicide or an antisite. Too few measurements could be compared to pass or fail our segregation energies in conducting compounds. Against the only one, a loosely measured free energy in NiAl, r²SCAN bound the guest too strongly, by 438% of the measured size."], "members": [{"member": "Σ3 (112)[1-10] symmetric tilt boundary", "r²SCAN": -0.27, "PBEsol": -0.23, "RPBE": -0.22}, {"member": "Σ3 (111)[1-10] symmetric tilt boundary", "r²SCAN": -0.8, "PBEsol": -0.74, "RPBE": -0.64}, {"member": "Σ9 (221)[1-10] symmetric tilt boundary", "r²SCAN": -0.92, "PBEsol": -0.82, "RPBE": -0.77}, {"member": "Σ5 (310)[001] symmetric tilt boundary", "r²SCAN": -0.45, "PBEsol": -0.39, "RPBE": -0.36}], "agreement": {"margin": 0.05, "all methods": {"on_each_member's_sign": {"agree": 4, "disagree": 0}, "on_each_pair's_order": {"agree": 6, "disagree": 0}}, "PBEsol against r²SCAN": {"on_each_member's_sign": {"agree": 4, "disagree": 0}, "on_each_pair's_order": {"agree": 6, "disagree": 0}, "mean_difference": 0.065, "mean_absolute_difference_as_percent_of_the_mean_size": 10.7, "mean_absolute_difference_in_changes_between_members_as_percent_of_their_mean_size": 7.8}, "RPBE against r²SCAN": {"on_each_member's_sign": {"agree": 4, "disagree": 0}, "on_each_pair's_order": {"agree": 6, "disagree": 0}, "mean_difference": 0.113, "mean_absolute_difference_as_percent_of_the_mean_size": 18.4, "mean_absolute_difference_in_changes_between_members_as_percent_of_their_mean_size": 17.0}}}, {"quantity": "change in the ideal work of separation, in eV for each guest, when the boundary is parted into two free faces, with the guest in its lowest form on or just under either face", "methods_and_checks": ["r²SCAN relaxations, from a learned potential's search, with the other methods as single points on those structures, scaled to their own lattices. They're at 0 K, with one guest in a small periodic cell. A guest is kept to its named sort of site, in the bulk too, though it may prefer another. In our tests on 6 cases in conducting compounds, twice the area moved the lowest segregation energy by 0.03 eV on average (3% of the mean size, and at most 0.05 eV), and the change in the work of separation by 0.02 eV on average (2% of the mean size, and at most 0.03 eV). Harder searches on other potentials found a form over 0.05 eV lower, in the bulk or at the boundary, in 1 of 20 random cases, and on the faces in 1 of 20. The wider cells were of NiAl, RuAl and TiN, the searches were in those, ZrN and TaN, and neither had a silicide or an antisite. Too few measurements could be compared to pass or fail our changes to cohesion in conducting compounds. r²SCAN had the right sign for 0 of 2 guests that mechanical tests find to strengthen NiAl's boundaries, or for 2 of 2 with the guest left where the cut finds it. No other compound was checked."], "members": [{"member": "Σ3 (112)[1-10] symmetric tilt boundary", "r²SCAN": -0.28, "PBEsol": -0.22, "RPBE": -0.18}, {"member": "Σ3 (111)[1-10] symmetric tilt boundary", "note": "So its faces are metastable, and the value of a guest that disturbs them is unsure by up to about 0.7 eV.", "r²SCAN": 0.02, "PBEsol": 0.03, "RPBE": -0.04}, {"member": "Σ9 (221)[1-10] symmetric tilt boundary", "r²SCAN": 0.08, "PBEsol": 0.04, "RPBE": 0.11}, {"member": "Σ5 (310)[001] symmetric tilt boundary", "note": "In r²SCAN, on the faces, the cell without the guest is magnetic, which may be an artefact.", "r²SCAN": 0.16, "PBEsol": 0.16, "RPBE": 0.15}], "agreement": {"margin": 0.05, "all methods": {"on_each_member's_sign": {"agree": 2, "disagree": 0, "too_close_to_tell": 2}, "on_each_pair's_order": {"agree": 4, "disagree": 0, "too_close_to_tell": 2}}, "PBEsol against r²SCAN": {"on_each_member's_sign": {"agree": 2, "disagree": 0, "too_close_to_tell": 2}, "on_each_pair's_order": {"agree": 5, "disagree": 0, "too_close_to_tell": 1}, "mean_difference": 0.0075, "mean_absolute_difference_as_percent_of_the_mean_size": 20.4, "mean_absolute_difference_in_changes_between_members_as_percent_of_their_mean_size": 22.5}, "RPBE against r²SCAN": {"on_each_member's_sign": {"agree": 3, "disagree": 0, "too_close_to_tell": 1}, "on_each_pair's_order": {"agree": 5, "disagree": 0, "too_close_to_tell": 1}, "mean_difference": 0.015, "mean_absolute_difference_as_percent_of_the_mean_size": 37.0, "mean_absolute_difference_in_changes_between_members_as_percent_of_their_mean_size": 37.7}}}]}